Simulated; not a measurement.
{"formula": "AgTe", "space_group": "Pnma", "property": "the gap and the moments in a hybrid functional", "method": {"name": "a hybrid functional, starting from the crystal as relaxed in r²SCAN+rVV10", "program": "dft", "settings": {"hybrid": "PBE0"}, "run_in": "PBE0", "as_run": ["The DFT code calculated the crystal as relaxed in r²SCAN+rVV10, with no atom moved, in PBE0, which has 25% exact exchange at every range, with the rest of exchange and correlation from PBE."], "in_general": "Bands and any moments are made self-consistent in the hybrid from the ground state's magnetic order, with atoms held and without spin–orbit coupling. The less a crystal screens, the more exact exchange it needs. In our tests against 125 nonmagnetic solids' measured gaps, HSE06 was mostly nearer where PBE0 gave under 5 eV, which averaged 0.5 too wide. PBE0 was nearer above. Beyond 6.5 eV both fell short. The DFT code gives the levels and the moments, and our own scripts find the band edges among them.", "caveats": ["Spin–orbit coupling, which is left out, may narrow this gap. In our tests on 257 tellurides, pooled over methods from PBE and r²SCAN to hybrids and G₀W₀, it took 0.2 eV off the gap in the median, and up to 0.6."]}, "notes": ["The DFT code calculated the crystal as relaxed in r²SCAN+rVV10, with no atom moved, in PBE0, which has 25% exact exchange at every range, with the rest of exchange and correlation from PBE."], "structure": {"cell": {"a": 19.889, "b": 8.942, "c": 4.656}, "sites": [["Ag", "4c", 0.0579, 0.25, 0.2106], ["Ag", "4c", 0.3457, 0.25, 0.2152], ["Ag", "8d", 0.0688, 0.0039, 0.6088], ["Te", "4c", 0.2402, 0.25, 0.8106], ["Te", "4c", 0.4747, 0.25, 0.7989], ["Te", "8d", 0.1586, 0.0227, 0.069]], "relaxed_in": "r²SCAN+rVV10", "starting_structure": "a measured one from the Crystallography Open Database"}, "values": {"band_gap_by_PBE0_in_eV": 1.4}, "notes_on_the_results": {"notes": ["Band gap (PBE0): 1.40 eV, indirect, from a point near k = (0, 0, 0.11) to Γ. At their nearest, the two edges' k-points lie 0.15 Å⁻¹ apart. The least direct gap is 1.43 eV, at Γ. Spin–orbit coupling, which is left out, may narrow this gap. In our tests on 257 tellurides, pooled over methods from PBE and r²SCAN to hybrids and G₀W₀, it took 0.2 eV off the gap in the median, and up to 0.6. r²SCAN+rVV10's own gap is 0.54 eV, and its least direct gap is 0.57 eV. Here k is in the reciprocal axes of the conventional cell."]}, "run_times": {"this_calculation": ["PBE0 single point (32 atoms, 15 k-points): 85 s on 32 vCPUs (Intel Xeon).", "PBE0 single point with band energies (32 atoms, 15 k-points, bands at 9 k-points): 2.1 min on 32 vCPUs (AMD EPYC).", "Together these used 1.9 vCPU-hours."]}}